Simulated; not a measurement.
{"material": "Pnma Cr₃C₂(001) on Im-3m Mo(110)", "family": "joints between two conductors", "design": {"substrate": "Mo", "film": "Cr3C2", "fit": 1}, "method": "One abrupt interface between two stoichiometric slabs in vacuum, at 0 K, with the film strained to the substrate. Indices are on the axes of each space group's standard setting. Each crystal was relaxed beforehand in r²SCAN+rVV10 in VASP. The learned potential PET-MAD ranked its faces and endings, and with D3 chose the arrangement, and but for magnetic metals and some other magnets set the film's thinning and inner displacements and each slab's far face, which DFT holds as they are. r²SCAN+rVV10 in our DFT code (PAW, 480 eV, dipole correction) relaxed up to 6 Å on each side of the interface, and the same atoms of each slab alone, for up to three pairs of endings. The values are those of the pair with the highest work of separation less the cost of its two cuts, which is the potential's less what the bare slabs gain in DFT.", "check_against_measurements": {"summary": "The works were compared with published values for 30 pairs. The 6 pairs of solid elements, whose values rest on estimated surface energies, were 0.27 J/m² off (root mean square), but the 24 of a metal on a carbide, nitride or boride, mostly measured as liquid drops and then raised by 28% (the median by which the solid metals' calculated surface energies exceed their liquids' measured surface tensions), were 1.3 J/m² too high on average, and their differences hardly beat predicting none (1.15 against 1.26 J/m²). The work functions of 41 faces, nearly all of elements, were 0.31 eV off, and 0.11 eV too low on average. Works between other compounds, and the distance, are unchecked. About a fifth of the library was added after this comparison: most of its magnets, ordered alloys and semimetals, every crystal of over 24 atoms, and those with Pr, Nd or a noble gas.", "properties": {"work of separation": {"bar": "missed, with an error in a change of 1.18 J/m², against a bar of 0.45 and 1.44 for predicting no change", "least_change_taken_as_resolved": "1.45 J/m²"}, "contact potential": {"bar": "missed, with an error in a change of 0.41 eV, against a bar of 0.30 and 0.82 for predicting no change", "least_change_taken_as_resolved": "0.45 eV"}}}, "warnings": ["Cr₃C₂ is taken to have no magnetic order, and so has no spin here, whether or not r²SCAN would give it a moment.", "Nothing tests how far the two crystals would react in time, or whether this interface could be grown. Other faces, endings or oxygen contents can give very different values."], "substrate": {"formula": "Mo", "space_group": "Im-3m", "lattice_lengths_A": [3.149, 3.149, 3.149], "face": "(110)", "cells_in_the_ending": 1, "outer_planes_before_relaxing": "Mo, Mo at 2.2 Å", "bare_work_function_eV": 4.68}, "film": {"formula": "Cr3C2", "space_group": "Pnma", "lattice_lengths_A": [5.432, 2.79, 11.383], "face": "(001)", "cells_in_the_ending": 1, "outer_planes_before_relaxing": "Cr, CrC at 0.4 Å, CrC at 1.8 Å, Cr at 2.2 Å", "on_the_relaxed_bare_face": "each element's outermost atom lies at a depth of 0.0 Å for Cr and 0.4 Å for C", "note": "The lattice lengths are the unstrained crystal's, and the bare levels the strained film's.", "bare_work_function_eV": 4.76}, "fit": "5 cells of Cr₃C₂(001) on 11 of Mo(110), with [120] along [1-12], in 77.1 Å² and 166 atoms; the film is strained by +3.6% and −1.8% in the plane and −0.5% along its normal", "values": {"work_of_separation_J_per_m2": 5.51, "shortest_distance_across_A": 2.26, "contact_potential_eV": 0.08}, "standard_errors": {}, "definitions": {"work_of_separation_J_per_m2": "The energy to part the interface into two relaxed slabs, with the film still strained.", "shortest_distance_across_A": "The shortest distance between an atom of the substrate and one of the film.", "contact_potential_eV": "The film's work function less the substrate's, on the bare faces that join."}, "search": ["the learned potential PET-MAD, with D3's dispersion, relaxed 32 placings of 2 pairs of endings, and has a work of separation of 5.83 J/m² for this one", "Cr₃C₂ ends, before relaxing and in one cell of its face, in Cr, CrC at 0.4 Å, CrC at 1.8 Å, Cr at 2.2 Å"], "other_endings": ["in the same DFT with Cr₃C₂ ending in CrC, CrC at 0.9 Å, Cr at 2.3 Å, CrC at 2.7 Å, which ranks 1.03 J/m² behind: contact potential −0.40 eV and work of separation 4.48 J/m², with a bare work function of 4.27 eV for Cr₃C₂ and C–Mo nearest across (its joined cell's furthest atom, of Mo, moved 0.29 Å)"], "bonding": "shortest distance across 2.26 Å (C–Mo, the film's atom first); contacts within 1.17 times their covalent radii and 0.7 Å of both atoms' shortest: C–Mo 5.2 per nm² at 2.26–2.55 Å, Cr–Mo 38.9 per nm² at 2.41–3.14 Å", "structure": {"cell_A": [[0.0, 7.713, 0.0], [-9.999, -2.571, 0.0], [0.0, 0.0, 35.84]], "symbols": "Mo Mo Mo Mo Mo Mo Mo Mo Mo Mo Mo Mo Mo Mo Mo Mo Mo Mo Mo Mo Mo Mo Mo Mo Mo Mo Mo Mo Mo Mo Mo Mo Mo Mo Mo Mo Mo Mo Mo Mo Mo Mo Mo Mo Mo Mo Mo Mo Mo Mo Mo Mo Mo Mo Mo Mo Mo Mo Mo Mo Mo Mo Mo Mo Mo Mo C Cr Cr C Cr Cr C C Cr Cr C Cr Cr C Cr Cr C C Cr Cr C Cr Cr C Cr Cr C C Cr Cr C Cr Cr C Cr Cr C C Cr Cr C Cr Cr C Cr Cr C C Cr Cr C Cr Cr C Cr Cr C C Cr Cr C Cr Cr C Cr Cr C C Cr Cr C Cr Cr C Cr Cr C C Cr Cr C Cr Cr C Cr Cr C C Cr Cr C Cr Cr C Cr Cr C C Cr Cr", "substrate_atoms": 66, "positions_from_the_learned_potential_A": [[-7.27, 1.29, 6.58], [-8.18, -0.0, 8.7], [-7.27, 1.29, 10.92], [-8.18, -0.0, 13.14], [-7.27, 1.28, 15.38], [-8.2, 0.04, 17.67], [-8.18, 3.86, 6.58], [-9.09, 2.57, 8.7], [-8.18, 3.86, 10.92], [-9.09, 2.56, 13.13], [-8.18, 3.85, 15.34], [-9.13, 2.62, 17.49], [-4.55, 1.29, 6.58], [-5.45, -0.0, 8.7], [-4.54, 1.29, 10.92], [-5.46, -0.01, 13.14], [-4.55, 1.27, 15.36], [-5.45, -0.07, 17.52], [-5.45, 3.86, 6.58], [-6.36, 2.57, 8.7], [-5.45, 3.86, 10.92], [-6.36, 2.56, 13.14], [-5.44, 3.84, 15.39], [-6.44, 2.53, 17.65], [-6.36, -1.28, 6.58], [-7.27, 5.14, 8.7], [-6.36, -1.29, 10.92], [-7.27, 5.13, 13.13], [-6.37, -1.3, 15.37], [-7.28, 5.11, 17.48], [-1.82, 1.29, 6.58], [-2.73, -0.0, 8.7], [-1.82, 1.29, 10.92], [-2.73, 0.0, 13.14], [-1.81, 1.29, 15.35], [-2.71, -0.03, 17.66], [-2.73, 3.86, 6.58], [-3.64, 2.57, 8.7], [-2.73, 3.86, 10.92], [-3.64, 2.57, 13.14], [-2.73, 3.87, 15.34], [-3.58, 2.52, 17.49], [-3.64, 6.43, 6.58], [-4.54, 5.14, 8.7], [-3.64, 6.43, 10.92], [-4.55, 5.14, 13.15], [-3.64, 6.43, 15.39], [-4.59, 5.03, 17.69], [-9.09, -1.28, 6.58], [-0.0, 7.71, 8.7], [-9.09, -1.29, 10.92], [-10.0, -2.57, 13.13], [-9.09, -1.26, 15.35], [-9.97, -2.53, 17.52], [-0.0, 3.86, 6.58], [-0.91, 2.57, 8.7], [0.0, 3.86, 10.92], [-0.91, 2.57, 13.13], [-10.0, 1.28, 15.35], [-0.92, 2.63, 17.58], [-0.91, 6.43, 6.58], [-1.82, 5.14, 8.7], [-0.91, 6.43, 10.92], [-1.82, 5.15, 13.14], [-0.92, 6.46, 15.33], [-1.8, 5.2, 17.47], [-6.93, 4.57, 29.26], [-4.95, 4.68, 29.11], [-6.82, -1.28, 28.72], [-4.97, 2.79, 28.52], [-6.66, 4.31, 27.2], [-4.16, 3.99, 26.96], [-6.66, -1.45, 26.73], [-5.58, 3.34, 25.62], [-8.06, 5.6, 25.39], [-5.54, 5.26, 25.01], [-7.15, -1.0, 23.87], [-5.33, 3.15, 23.61], [-7.33, 4.93, 23.05], [-5.13, 4.92, 22.75], [-7.57, -0.63, 21.69], [-6.07, 3.87, 21.24], [-7.59, 5.16, 21.01], [-4.7, 4.55, 19.86], [-6.19, 5.87, 19.69], [-4.69, 2.58, 19.62], [-4.93, -1.09, 29.26], [-2.95, 6.74, 29.11], [-4.82, 0.77, 28.72], [-2.97, 4.84, 28.52], [-4.66, 6.37, 27.2], [-2.16, 6.05, 26.96], [-4.66, 0.61, 26.73], [-3.58, 5.39, 25.62], [-6.06, -0.05, 25.39], [-3.54, -0.4, 25.01], [-5.15, 1.05, 23.87], [-3.34, 5.19, 23.6], [-5.32, -0.74, 23.06], [-3.15, -0.76, 22.78], [-5.55, 1.44, 21.74], [-4.05, 5.89, 21.21], [-5.57, -0.5, 21.06], [-2.69, 6.52, 19.76], [-4.16, 0.15, 19.76], [-2.69, 4.44, 19.57], [-8.93, 2.51, 29.26], [-6.95, 2.62, 29.11], [-8.82, 4.37, 28.72], [-6.97, 0.73, 28.52], [-8.66, 2.26, 27.2], [-6.16, 1.93, 26.96], [-8.66, 4.21, 26.73], [-7.58, 1.28, 25.62], [-0.07, 6.12, 25.39], [-7.54, 3.2, 25.01], [-9.15, 4.65, 23.86], [-7.34, 1.08, 23.61], [-9.34, 2.86, 23.05], [-7.13, 2.86, 22.77], [-9.57, 4.98, 21.68], [-8.06, 1.79, 21.26], [-9.55, 3.06, 20.99], [-6.68, 2.51, 19.87], [-8.16, 3.77, 19.64], [-6.62, 0.57, 19.66], [-0.93, 3.03, 29.26], [-8.95, 0.57, 29.11], [-0.82, 4.89, 28.72], [-8.97, -1.33, 28.52], [-0.66, 2.77, 27.2], [-8.16, -0.12, 26.96], [-0.66, 4.72, 26.73], [-9.58, -0.78, 25.62], [-2.06, 4.06, 25.39], [-9.54, 1.15, 25.01], [-1.16, 5.16, 23.86], [-9.34, -0.99, 23.61], [-1.32, 3.37, 23.06], [-9.14, 0.8, 22.79], [-1.54, 5.48, 21.65], [-0.07, 2.26, 21.29], [-1.54, 3.56, 21.03], [-8.58, 0.34, 19.98], [-0.1, 4.18, 19.67], [-8.75, -1.58, 19.58], [-2.93, 0.97, 29.26], [-0.95, 1.08, 29.11], [-2.82, 2.83, 28.72], [-0.97, 6.9, 28.52], [-2.66, 0.71, 27.2], [-0.16, 0.39, 26.96], [-2.66, 2.67, 26.73], [-1.58, -0.26, 25.62], [-4.06, 2.0, 25.39], [-1.54, 1.66, 25.01], [-3.15, 3.11, 23.87], [-1.35, 7.23, 23.61], [-3.31, 1.32, 23.07], [-1.16, 1.3, 22.81], [-3.54, 3.46, 21.69], [-2.09, 0.16, 21.27], [-3.58, 1.53, 21.06], [-0.63, 0.77, 20.03], [-2.14, 2.11, 19.77], [-0.74, 6.54, 19.54]], "relaxed_positions_A": [[-7.27, 1.29, 6.58], [-8.18, -0.0, 8.7], [-7.27, 1.29, 10.92], [-8.18, -0.01, 13.14], [-7.28, 1.29, 15.38], [-8.2, 0.03, 17.64], [-8.18, 3.86, 6.58], [-9.09, 2.57, 8.7], [-8.18, 3.86, 10.92], [-9.09, 2.57, 13.14], [-8.18, 3.86, 15.34], [-9.12, 2.62, 17.51], [-4.55, 1.29, 6.58], [-5.45, -0.0, 8.7], [-4.54, 1.29, 10.92], [-5.46, -0.0, 13.15], [-4.55, 1.27, 15.35], [-5.45, -0.06, 17.53], [-5.45, 3.86, 6.58], [-6.36, 2.57, 8.7], [-5.45, 3.86, 10.92], [-6.36, 2.57, 13.14], [-5.44, 3.85, 15.38], [-6.44, 2.54, 17.66], [-6.36, -1.28, 6.58], [-7.27, 5.14, 8.7], [-6.36, -1.29, 10.92], [-7.26, 5.14, 13.15], [-6.37, -1.3, 15.36], [-7.28, 5.13, 17.5], [-1.82, 1.29, 6.58], [-2.73, -0.0, 8.7], [-1.82, 1.29, 10.92], [-2.73, -0.0, 13.14], [-1.81, 1.28, 15.36], [-2.72, -0.03, 17.63], [-2.73, 3.86, 6.58], [-3.64, 2.57, 8.7], [-2.73, 3.86, 10.92], [-3.64, 2.57, 13.14], [-2.72, 3.86, 15.34], [-3.6, 2.52, 17.49], [-3.64, 6.43, 6.58], [-4.54, 5.14, 8.7], [-3.64, 6.43, 10.92], [-4.55, 5.14, 13.14], [-3.64, 6.42, 15.37], [-4.57, 5.02, 17.71], [-9.09, -1.28, 6.58], [0.0, 7.71, 8.7], [-9.09, -1.29, 10.92], [-10.0, -2.57, 13.14], [-9.09, -1.27, 15.35], [-9.98, -2.52, 17.55], [-0.0, 3.86, 6.58], [-0.91, 2.57, 8.7], [0.0, 3.86, 10.92], [-0.91, 2.57, 13.14], [-10.0, 1.28, 15.35], [-0.91, 2.63, 17.57], [-0.91, 6.43, 6.58], [-1.82, 5.14, 8.7], [-0.91, 6.43, 10.92], [-1.82, 5.14, 13.14], [-0.9, 6.45, 15.32], [-1.8, 5.18, 17.48], [-6.93, 4.57, 29.31], [-4.95, 4.67, 29.15], [-6.82, -1.29, 28.77], [-4.97, 2.78, 28.56], [-6.66, 4.31, 27.24], [-4.17, 3.99, 27.0], [-6.66, -1.45, 26.77], [-5.58, 3.33, 25.66], [-8.07, 5.6, 25.43], [-5.54, 5.25, 25.05], [-7.15, -1.01, 23.92], [-5.33, 3.14, 23.64], [-7.34, 4.93, 23.09], [-5.14, 4.91, 22.79], [-7.56, -0.62, 21.72], [-6.09, 3.86, 21.28], [-7.58, 5.16, 21.03], [-4.68, 4.54, 19.92], [-6.19, 5.84, 19.73], [-4.67, 2.56, 19.65], [-4.93, -1.09, 29.31], [-2.95, 6.73, 29.15], [-4.82, 0.77, 28.77], [-2.97, 4.84, 28.56], [-4.66, 6.36, 27.24], [-2.17, 6.04, 27.0], [-4.66, 0.61, 26.77], [-3.58, 5.39, 25.66], [-6.07, -0.06, 25.43], [-3.54, -0.4, 25.05], [-5.15, 1.05, 23.92], [-3.34, 5.19, 23.64], [-5.33, -0.73, 23.1], [-3.16, -0.75, 22.81], [-5.57, 1.44, 21.75], [-4.06, 5.9, 21.25], [-5.58, -0.49, 21.08], [-2.64, 6.5, 19.89], [-4.15, 0.15, 19.79], [-2.69, 4.46, 19.61], [-8.93, 2.51, 29.31], [-6.95, 2.62, 29.15], [-8.82, 4.37, 28.77], [-6.97, 0.72, 28.56], [-8.66, 2.25, 27.24], [-6.16, 1.93, 27.0], [-8.66, 4.21, 26.77], [-7.58, 1.28, 25.66], [-0.07, 6.11, 25.43], [-7.54, 3.2, 25.05], [-9.16, 4.64, 23.91], [-7.33, 1.07, 23.64], [-9.35, 2.86, 23.09], [-7.14, 2.86, 22.81], [-9.55, 4.98, 21.69], [-8.07, 1.8, 21.31], [-9.57, 3.06, 21.01], [-6.66, 2.5, 19.92], [-8.16, 3.75, 19.66], [-6.65, 0.56, 19.68], [-0.93, 3.02, 29.31], [-8.95, 0.56, 29.15], [-0.82, 4.88, 28.77], [-8.97, -1.33, 28.56], [-0.66, 2.77, 27.24], [-8.16, -0.13, 27.0], [-0.67, 4.72, 26.77], [-9.58, -0.78, 25.66], [-2.07, 4.05, 25.43], [-9.54, 1.14, 25.05], [-1.16, 5.16, 23.92], [-9.34, -1.0, 23.65], [-1.34, 3.38, 23.1], [-9.15, 0.79, 22.83], [-1.55, 5.48, 21.67], [-0.09, 2.24, 21.34], [-1.56, 3.56, 21.06], [-8.59, 0.34, 20.06], [-0.11, 4.15, 19.7], [-8.73, -1.54, 19.61], [-2.93, 0.97, 29.31], [-0.95, 1.08, 29.15], [-2.82, 2.83, 28.77], [-0.97, 6.89, 28.56], [-2.66, 0.71, 27.24], [-0.17, 0.39, 27.0], [-2.66, 2.66, 26.77], [-1.58, -0.27, 25.66], [-4.07, 2.0, 25.43], [-1.54, 1.66, 25.05], [-3.16, 3.11, 23.93], [-1.34, 7.22, 23.64], [-3.33, 1.33, 23.11], [-1.17, 1.3, 22.84], [-3.56, 3.46, 21.71], [-2.09, 0.17, 21.31], [-3.58, 1.54, 21.1], [-0.61, 0.76, 20.09], [-2.11, 2.1, 19.79], [-0.72, 6.56, 19.57]], "largest_force_eV_per_A": 0.012}, "run_times": ["structure search with the learned potential PET-MAD and D3 (166 atoms): 254 s on 16 vCPUs (AMD EPYC).", "r²SCAN+rVV10 relaxation of a slab in our DFT code, 5 runs (66 to 166 atoms): 28 to 522 s each on 16 vCPUs (AMD EPYC, Intel Xeon).", "r²SCAN+rVV10 single point of a slab in our DFT code, 5 runs (66 to 166 atoms): 21 to 802 s each on 16 vCPUs (AMD EPYC, Intel Xeon)."]}